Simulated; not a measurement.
{"material": "β-Al₀.₂₅In₀.₂₅Ga₁.₅O₃/β-Ga₂O₃ on β-Ga₂O₃(001)", "family": "junctions of β-Ga₂O₃'s alloys", "design": {"substrate": "beta-Ga2O3", "face": "001", "first": "beta-Al0.25In0.25Ga1.5O3", "second": "beta-Ga2O3"}, "junction": "β-Al₀.₂₅In₀.₂₅Ga₁.₅O₃/β-Ga₂O₃ on β-Ga₂O₃(001)", "structure": "β-gallia", "substrate": "β-Ga₂O₃", "face": "(001)", "method": {"program": "dft", "version": "0.2.0 for most permittivities and relaxations of superlattices", "settings": "PAW at 520 eV. Each layer is relaxed in r²SCAN as a strained bulk crystal. Its band edges are those of a dielectric-dependent hybrid, which is PBE0 with its share of exact exchange set once to the inverse of the layer's electronic permittivity in r²SCAN. r²SCAN adds the shifts from a finer k-mesh and from spin–orbit coupling. The potentials at the atoms of an r²SCAN superlattice line up the two layers, whose middles are held while the interfaces relax, and the barriers are the mean of its two interfaces'."}, "check_against_measurements": {"summary": "The barrier for electrons was compared with 10 measured junctions of β-(Al,Ga)₂O₃ on β-Ga₂O₃ (Bhuiyan et al., 2020, 2021 and 2023; Wakabayashi et al., 2018), each a valence offset from photoemission plus measured gaps, with up to 52% Al, which was rounded to eighths. Its mean error was 0.07 eV in a value and 0.12 eV in a change between two junctions, but nine of the ten come from one laboratory and are uncertain by 0.15 to 0.2 eV, and four are on (100), which isn't offered here since its calculated value depends by up to 0.2 eV on where the alloy's cell is cut. The barrier for holes, on which the type of alignment rests, failed its check, and the face's effect, alloys with In or more Al, other substrates and the gaps are unchecked.", "properties": {"barrier for electrons": {"bar": "met", "least_change_taken_as_resolved": "0.2 eV"}}, "failed": {"barrier for holes": "an error in a change of 0.133 eV, against a bar of 0.06 and 0.125 for predicting no change"}}, "warnings": "An alloy is one small ordered cell, the interfaces are undoped, and the atoms don't vibrate. Whether a layer could be grown, or would relax its strain, separate or take another structure, is untested.", "definitions": "The barrier for electrons is the second layer's conduction edge less the first's, and that for holes is the first's valence edge less the second's. Of the four methods, the last is the result, and the only one that the check against measurements speaks of. The substrate only sets the lattice in the plane. Strain is positive under tension, against a lattice that in an alloy is interpolated linearly between calculated ones.", "barriers_from_the_first_layer_into_the_second_eV": {"r²SCAN": {"electrons": -0.012, "holes": 0.038}, "HSE06": {"electrons": 0.016, "holes": 0.041}, "dielectric-dependent hybrid": {"electrons": -0.002, "holes": 0.007}, "that hybrid with spin–orbit coupling": {"electrons": -0.003, "holes": 0.007}}, "calculated_alignment": "between straddling and staggered, as one barrier is under 0.1 eV", "layers": [{"material": "β-Al₀.₂₅In₀.₂₅Ga₁.₅O₃", "is_an_ordered_model_of_an_alloy": true, "strains_along_the_cell_vectors_in_the_plane_percent": [-1.02, -1.01], "principal_strains_in_the_plane_percent": [-1.02, -1.01], "strain_along_the_growth_percent": 0.82, "mean_bonds_A": {"In–O": 2.133, "Al–O": 1.945, "Ga–O": 2.001, "Ga–O in tetrahedra": 1.843}, "electronic_permittivity_r2scan": 3.7, "share_of_exact_exchange": 0.27, "orbitals_of_the_edges_r2scan": {"valence": {"O 2p": 0.981, "Ga 4p": 0.007, "Ga 3d": 0.005}, "conduction": {"O 2s": 0.305, "O 2p": 0.037, "In 5s": 0.124, "Al 3s": 0.037, "Ga 4s": 0.48, "Ga 4p": 0.015}}, "gap_eV": {"r²SCAN": 2.997, "HSE06": 4.113, "dielectric-dependent hybrid": 5.035, "that hybrid with spin–orbit coupling": 5.036}, "structure_before_relaxing_A": {"symbols": ["O", "O", "O", "O", "O", "O", "O", "O", "O", "O", "O", "O", "In", "Al", "Ga", "Ga", "Ga", "Ga", "Ga", "Ga"], "cell": [[12.254, 0.0, 0.0], [0.0, 3.039, 0.0], [-1.356653, 0.0, 5.714983]], "positions": [[1.872678, 0.0, 0.628648], [7.999678, 1.5195, 0.628648], [5.729324, 0.0, 1.468751], [11.856324, 1.5195, 1.468751], [9.541201, 0.0, 2.497448], [3.414201, 1.5195, 2.497448], [1.356146, 0.0, 3.217535], [7.483146, 1.5195, 3.217535], [5.168023, 0.0, 4.246232], [-0.958977, 1.5195, 4.246232], [9.024669, 0.0, 5.086335], [2.897669, 1.5195, 5.086335], [7.661651, 0.0, 1.794505], [1.534651, 1.5195, 1.794505], [3.235696, 0.0, 3.920478], [9.362696, 1.5195, 3.920478], [10.873026, 0.0, 1.171571], [4.746026, 1.5195, 1.171571], [0.024321, 0.0, 4.543411], [6.151321, 1.5195, 4.543411]]}, "structure_after_relaxing_A": {"symbols": ["O", "O", "O", "O", "O", "O", "O", "O", "O", "O", "O", "O", "In", "Al", "Ga", "Ga", "Ga", "Ga", "Ga", "Ga"], "cell": [[12.254, 0.0, 0.0], [0.0, 3.039, 0.0], [-1.344973, 0.0, 5.726846]], "positions": [[1.863826, -0.0, 0.700384], [8.060545, 1.5195, 0.471579], [5.551472, -0.0, 1.361045], [11.958972, 1.5195, 1.504156], [9.684866, 0.0, 2.599188], [3.313929, 1.5195, 2.453299], [1.331437, -0.0, 3.173533], [7.534432, 1.5195, 3.350351], [5.105568, -0.0, 4.176462], [-0.862609, 1.5195, 4.330888], [9.162024, 0.0, 5.180078], [2.814063, 1.5195, 5.012792], [7.634461, -0.0, 1.816306], [1.510571, 1.5195, 1.824376], [3.195751, -0.0, 3.849309], [9.488, 1.5195, 4.024526], [10.966371, 0.0, 1.237881], [4.564347, 1.5195, 1.074418], [0.121343, 0.0, 4.620053], [6.090899, 1.5195, 4.50784]]}}, {"material": "β-Ga₂O₃", "is_an_ordered_model_of_an_alloy": false, "strains_along_the_cell_vectors_in_the_plane_percent": [0.0, 0.0], "principal_strains_in_the_plane_percent": [0.0, 0.0], "strain_along_the_growth_percent": -0.01, "mean_bonds_A": {"Ga–O": 1.998, "Ga–O in tetrahedra": 1.844}, "electronic_permittivity_r2scan": 3.77, "share_of_exact_exchange": 0.265, "orbitals_of_the_edges_r2scan": {"valence": {"O 2p": 0.986, "Ga 4p": 0.005, "Ga 3d": 0.007}, "conduction": {"O 2s": 0.318, "O 2p": 0.009, "Ga 4s": 0.66, "Ga 4p": 0.012}}, "gap_eV": {"r²SCAN": 3.023, "HSE06": 4.17, "dielectric-dependent hybrid": 5.04, "that hybrid with spin–orbit coupling": 5.041}, "structure_before_relaxing_A": {"symbols": ["O", "O", "O", "O", "O", "O", "O", "O", "O", "O", "O", "O", "Ga", "Ga", "Ga", "Ga", "Ga", "Ga", "Ga", "Ga"], "cell": [[12.254, 0.0, 0.0], [0.0, 3.039, 0.0], [-1.386625, 0.0, 5.641077]], "positions": [[1.869381, 0.0, 0.620518], [7.996381, 1.5195, 0.620518], [5.721621, 0.0, 1.449757], [11.848621, 1.5195, 1.449757], [9.528103, 0.0, 2.465151], [3.401103, 1.5195, 2.465151], [1.339272, 0.0, 3.175926], [7.466272, 1.5195, 3.175926], [5.145753, 0.0, 4.19132], [-0.981247, 1.5195, 4.19132], [8.997993, 0.0, 5.020559], [2.870993, 1.5195, 5.020559], [7.65224, 0.0, 1.771298], [1.52524, 1.5195, 1.771298], [3.215135, 0.0, 3.869779], [9.342135, 1.5195, 3.869779], [10.866882, 0.0, 1.156421], [4.739882, 1.5195, 1.156421], [0.000493, 0.0, 4.484656], [6.127493, 1.5195, 4.484656]]}, "structure_after_relaxing_A": {"symbols": ["O", "O", "O", "O", "O", "O", "O", "O", "O", "O", "O", "O", "Ga", "Ga", "Ga", "Ga", "Ga", "Ga", "Ga", "Ga"], "cell": [[12.254, 0.0, 0.0], [0.0, 3.039, 0.0], [-1.386338, 0.0, 5.640738]], "positions": [[1.861229, -0.0, 0.615715], [7.988229, 1.5195, 0.615715], [5.726313, -0.0, 1.445238], [11.853313, 1.5195, 1.445238], [9.524832, -0.0, 2.462098], [3.397832, 1.5195, 2.462098], [1.34283, -0.0, 3.178639], [7.46983, 1.5195, 3.178639], [5.141349, -0.0, 4.1955], [-0.985651, 1.5195, 4.1955], [9.006433, -0.0, 5.025023], [2.879433, 1.5195, 5.025023], [7.636168, -0.0, 1.773907], [1.509168, 1.5195, 1.773907], [3.231494, -0.0, 3.866831], [9.358494, 1.5195, 3.866831], [10.86025, -0.0, 1.157464], [4.73325, 1.5195, 1.157464], [0.007411, -0.0, 4.483274], [6.134411, 1.5195, 4.483274]]}}], "superlattice": {"thicknesses_A": {"β-Al₀.₂₅In₀.₂₅Ga₁.₅O₃": 14.3, "β-Ga₂O₃": 14.1}, "atoms_held": [1, 4, 7, 10, 13, 16, 19, 21, 23, 25, 26, 28, 31, 34, 37, 39, 41, 44, 46, 48, 51, 53, 54, 56, 58, 60, 63, 66, 69, 72, 75, 78, 80, 82, 85, 88, 91, 93, 95, 98], "structure_before_relaxing_A": {"symbols": ["O", "O", "O", "O", "O", "O", "O", "O", "O", "O", "O", "O", "O", "O", "O", "O", "O", "O", "O", "O", "O", "O", "O", "O", "O", "O", "O", "O", "O", "O", "In", "In", "In", "Al", "Al", "Al", "Ga", "Ga", "Ga", "Ga", "Ga", "Ga", "Ga", "Ga", "Ga", "Ga", "Ga", "Ga", "Ga", "Ga", "O", "O", "O", "O", "O", "O", "O", "O", "O", "O", "O", "O", "O", "O", "O", "O", "O", "O", "O", "O", "O", "O", "O", "O", "O", "O", "O", "O", "O", "O", "Ga", "Ga", "Ga", "Ga", "Ga", "Ga", "Ga", "Ga", "Ga", "Ga", "Ga", "Ga", "Ga", "Ga", "Ga", "Ga", "Ga", "Ga", "Ga", "Ga"], "cell": [[12.254, 0.0, 0.0], [0.0, 3.039, 0.0], [5.425722, 0.0, 28.41896]], "positions": [[1.863826, 0.0, 0.700384], [12.772853, 0.0, 6.42723], [11.42788, 0.0, 12.154076], [8.060545, 1.5195, 0.471579], [6.715572, 1.5195, 6.198425], [5.370599, 1.5195, 11.925271], [5.551472, 0.0, 1.361045], [4.206499, 0.0, 7.087891], [2.861526, 0.0, 12.814737], [11.958972, 1.5195, 1.504156], [10.613999, 1.5195, 7.231002], [9.269026, 1.5195, 12.957848], [9.684866, 0.0, 2.599188], [8.339893, 0.0, 8.326034], [6.99492, 0.0, 14.05288], [3.313929, 1.5195, 2.453299], [1.968956, 1.5195, 8.180145], [12.877983, 1.5195, 13.906991], [1.331437, 0.0, 3.173533], [12.240464, 0.0, 8.900379], [7.534432, 1.5195, 3.350351], [6.189459, 1.5195, 9.077197], [5.105568, 0.0, 4.176462], [3.760595, 0.0, 9.903308], [11.391391, 1.5195, 4.330888], [10.046418, 1.5195, 10.057734], [9.162024, 0.0, 5.180078], [7.817051, 0.0, 10.906924], [2.814063, 1.5195, 5.012792], [13.72309, 1.5195, 10.739638], [7.634461, 0.0, 1.816306], [6.289488, 0.0, 7.543152], [4.944515, 0.0, 13.269998], [1.510571, 1.5195, 1.824376], [12.419598, 1.5195, 7.551222], [11.074625, 1.5195, 13.278068], [3.195751, 0.0, 3.849309], [1.850778, 0.0, 9.576155], [9.488, 1.5195, 4.024526], [8.143027, 1.5195, 9.751372], [10.966371, 0.0, 1.237881], [9.621398, 0.0, 6.964727], [8.276425, 0.0, 12.691573], [4.564347, 1.5195, 1.074418], [3.219374, 1.5195, 6.801264], [14.128401, 1.5195, 12.52811], [12.375343, 0.0, 4.620053], [11.03037, 0.0, 10.346899], [6.090899, 1.5195, 4.50784], [4.745926, 1.5195, 10.234686], [10.059628, 0.0, 17.753199], [8.67329, 0.0, 23.393937], [3.932628, 1.5195, 17.753199], [14.80029, 1.5195, 23.393937], [13.924712, 0.0, 18.582722], [12.538374, 0.0, 24.22346], [7.797712, 1.5195, 18.582722], [6.411374, 1.5195, 24.22346], [5.469231, 0.0, 19.599582], [16.336893, 0.0, 25.24032], [11.596231, 1.5195, 19.599582], [10.209893, 1.5195, 25.24032], [10.927567, 0.0, 14.675385], [9.541229, 0.0, 20.316123], [8.154891, 0.0, 25.956861], [4.800567, 1.5195, 14.675385], [15.668229, 1.5195, 20.316123], [14.281891, 1.5195, 25.956861], [14.726086, 0.0, 15.692246], [13.339748, 0.0, 21.332984], [11.95341, 0.0, 26.973722], [8.599086, 1.5195, 15.692246], [7.212748, 1.5195, 21.332984], [5.82641, 1.5195, 26.973722], [6.33717, 0.0, 16.521769], [4.950832, 0.0, 22.162507], [15.818494, 0.0, 27.803245], [12.46417, 1.5195, 16.521769], [11.077832, 1.5195, 22.162507], [9.691494, 1.5195, 27.803245], [15.834567, 0.0, 18.911391], [14.448229, 0.0, 24.552129], [9.707567, 1.5195, 18.911391], [8.321229, 1.5195, 24.552129], [12.816231, 0.0, 15.363577], [11.429893, 0.0, 21.004315], [10.043555, 0.0, 26.645053], [6.689231, 1.5195, 15.363577], [5.302893, 1.5195, 21.004315], [16.170555, 1.5195, 26.645053], [6.804649, 0.0, 18.294948], [5.418311, 0.0, 23.935686], [12.931649, 1.5195, 18.294948], [11.545311, 1.5195, 23.935686], [9.592148, 0.0, 15.98002], [8.20581, 0.0, 21.620758], [6.819472, 0.0, 27.261496], [3.465148, 1.5195, 15.98002], [14.33281, 1.5195, 21.620758], [12.946472, 1.5195, 27.261496]]}, "structure_after_relaxing_A": {"symbols": ["O", "O", "O", "O", "O", "O", "O", "O", "O", "O", "O", "O", "O", "O", "O", "O", "O", "O", "O", "O", "O", "O", "O", "O", "O", "O", "O", "O", "O", "O", "In", "In", "In", "Al", "Al", "Al", "Ga", "Ga", "Ga", "Ga", "Ga", "Ga", "Ga", "Ga", "Ga", "Ga", "Ga", "Ga", "Ga", "Ga", "O", "O", "O", "O", "O", "O", "O", "O", "O", "O", "O", "O", "O", "O", "O", "O", "O", "O", "O", "O", "O", "O", "O", "O", "O", "O", "O", "O", "O", "O", "Ga", "Ga", "Ga", "Ga", "Ga", "Ga", "Ga", "Ga", "Ga", "Ga", "Ga", "Ga", "Ga", "Ga", "Ga", "Ga", "Ga", "Ga", "Ga", "Ga"], "cell": [[12.254, 0.0, 0.0], [0.0, 3.039, 0.0], [5.425722, 0.0, 28.41896]], "positions": [[1.836589, -0.0, 0.702772], [12.772853, 0.0, 6.42723], [11.440319, 0.0, 12.150905], [8.119839, 1.5195, 0.471243], [6.715572, 1.5195, 6.198425], [5.355963, 1.5195, 11.91791], [5.568291, -0.0, 1.414431], [4.206499, 0.0, 7.087891], [2.832876, -0.0, 12.804693], [11.944004, 1.5195, 1.488331], [10.613999, 1.5195, 7.231002], [9.276911, 1.5195, 12.955357], [9.692067, -0.0, 2.605154], [8.339893, 0.0, 8.326034], [6.968131, 0.0, 14.001358], [3.305271, 1.5195, 2.458621], [1.968956, 1.5195, 8.180145], [12.877458, 1.5195, 13.925098], [1.324978, -0.0, 3.172419], [12.240464, 0.0, 8.900379], [7.536343, 1.5195, 3.349974], [6.189459, 1.5195, 9.077197], [5.099341, -0.0, 4.192477], [3.760595, 0.0, 9.903308], [11.392108, 1.5195, 4.335025], [10.046418, 1.5195, 10.057734], [9.162024, 0.0, 5.180078], [7.815552, 0.0, 10.900429], [2.814063, 1.5195, 5.012792], [13.713339, 1.5195, 10.735774], [7.653321, 0.0, 1.807008], [6.289488, 0.0, 7.543152], [4.901874, 0.0, 13.248267], [1.495897, 1.5195, 1.825267], [12.419598, 1.5195, 7.551222], [11.088203, 1.5195, 13.27186], [3.192091, -0.0, 3.851319], [1.850778, 0.0, 9.576155], [9.487605, 1.5195, 4.02331], [8.143027, 1.5195, 9.751372], [10.948644, 0.0, 1.220399], [9.621398, 0.0, 6.964727], [8.278322, 0.0, 12.675048], [4.589305, 1.5195, 1.115725], [3.219374, 1.5195, 6.801264], [14.104365, 1.5195, 12.525478], [12.375343, 0.0, 4.620053], [11.032982, 0.0, 10.340863], [6.090899, 1.5195, 4.50784], [4.743557, 1.5195, 10.224481], [10.08274, 0.0, 17.760187], [8.67329, 0.0, 23.393937], [3.914952, 1.5195, 17.756458], [14.80029, 1.5195, 23.393937], [13.924712, 0.0, 18.582722], [12.544201, -0.0, 24.232155], [7.797712, 1.5195, 18.582722], [6.40673, 1.5195, 24.205494], [5.469231, 0.0, 19.599582], [16.352654, -0.0, 25.258056], [11.596231, 1.5195, 19.599582], [10.201459, 1.5195, 25.224694], [10.90747, 0.0, 14.626222], [9.541229, 0.0, 20.316123], [8.135344, 0.0, 25.946124], [4.807761, 1.5195, 14.785152], [15.668229, 1.5195, 20.316123], [14.307018, 1.5195, 25.948827], [14.697861, 0.0, 15.64157], [13.339748, 0.0, 21.332984], [11.914546, -0.0, 26.959888], [8.641123, 1.5195, 15.725042], [7.212748, 1.5195, 21.332984], [5.871771, 1.5195, 26.993042], [6.372163, 0.0, 16.538752], [4.950832, 0.0, 22.162507], [15.90739, -0.0, 27.85209], [12.459807, 1.5195, 16.507556], [11.077832, 1.5195, 22.162507], [9.610892, 1.5195, 27.756004], [15.834567, 0.0, 18.911391], [14.472023, 0.0, 24.557347], [9.707567, 1.5195, 18.911391], [8.302223, 1.5195, 24.552641], [12.779555, 0.0, 15.332968], [11.429893, 0.0, 21.004315], [10.01275, 0.0, 26.612366], [6.746583, 1.5195, 15.401567], [5.302893, 1.5195, 21.004315], [16.208774, 1.5195, 26.688169], [6.812013, -0.0, 18.310708], [5.418311, 0.0, 23.935686], [12.923679, 1.5195, 18.291143], [11.545311, 1.5195, 23.935686], [9.628284, 0.0, 15.98367], [8.20581, 0.0, 21.620758], [6.85237, -0.0, 27.324634], [3.411995, 1.5195, 16.006342], [14.33281, 1.5195, 21.620758], [12.926396, 1.5195, 27.186662]]}}, "run_times": ["r²SCAN relaxation of a strained layer in the DFT code (20 atoms): 63 s on 16 vCPUs (Intel Xeon).", "r²SCAN bands and permittivity of a strained layer in the DFT code (20 atoms): 110 s on 16 vCPUs (AMD EPYC).", "r²SCAN, HSE06, dielectric-dependent hybrid and spin–orbit levels of a strained layer in the DFT code (20 atoms): 191 s on 16 vCPUs (AMD EPYC).", "r²SCAN relaxation of a strained layer in the DFT code (20 atoms): 25 s on 16 vCPUs (AMD EPYC).", "r²SCAN bands and permittivity of a strained layer in the DFT code (20 atoms): 334 s on 16 vCPUs (AMD EPYC).", "r²SCAN, HSE06, dielectric-dependent hybrid and spin–orbit levels of a strained layer in the DFT code (20 atoms): 135 s on 16 vCPUs (Intel Xeon).", "r²SCAN relaxation of the superlattice (100 atoms): 74 s on 16 vCPUs (AMD EPYC)."]}